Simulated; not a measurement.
{"formula": "BeZnSi2P4", "space_group": "I-4", "property": "point defect", "of": {"defect": "Be on Zn's site"}, "method": {"name": "r²SCAN supercell at one k-point, searched from several starting structures in PBEsol, corrected for its size, and set against HSE06's band edges", "program": "VASP 6.6.1, with our DFT code for the band edges and the permittivity, and pydefect 0.10.1 for the correction", "known_error": "This sort of defect wasn't checked systematically, but donors' levels deeper than 0.1 eV were 0.4 eV from measured ones on average, and anion vacancies' 0.6 eV; formation energies were 0.5 eV off for Schottky and Frenkel pairs, nearly all in halides, and a like calculation of neutral oxygen vacancies was 0.8 eV off."}, "notes": ["Charges from +2 to −2 were calculated, in a supercell of 48 atoms whose images lie 9.8 Å apart. There, at one mean-value k-point, away from Γ, VASP relaxed 14 defect structures with PBEsol, and then, with r²SCAN, the best at each charge that the defect held. A relaxation stops, often at its first step in the second functional, once it is predicted to gain under 4 meV more in the first or 8 meV in the second, and that gain is counted. One that runs out of steps may have up to 50 meV left. The size correction (after Kumagai and Oba) uses a static permittivity of 10.5 to 10.8 by axis.", "An electron that might trap itself beside it wasn't sought. Only the nearest neighbours are listed, so longer bonds may be left out.", "The remaining notes are on the crystal's structure and ground state.", "The gap in r²SCAN is typically 20 to 30% too narrow, by our tests."], "values": {"host_band_gap_eV": 1.97, "stable_charges": [0], "transition_levels": [], "formation_energy_with_fermi_level_at_valence_band_top_eV": {"0": 0.0}, "formation_energy_with_fermi_level_in_mid_gap_eV": 0.0, "growth_for_these_energies": {"favours_the_defect": "most", "chemical_potentials_from_elements_at_0_K_eV": {"Be": -0.2, "Zn": 0.0}, "in_equilibrium_with": ["the phases into which the crystal would decompose, in its place", "solid BeSiP₂ from the Materials Project", "solid ZnSiP₂ from the Materials Project"]}}, "structure": {"cell": {"a": 5.242, "c": 10.356}, "sites": [["Be", "2a", 0, 0, 0], ["Zn", "2c", 0, 0.5, 0.25], ["Si", "2b", 0, 0, 0.5], ["Si", "2d", 0, 0.5, 0.75], ["P", "8g", 0.2372, 0.2519, 0.8803]], "relaxed_in": "r²SCAN", "starting_structure": "a calculated one from the Open Quantum Materials Database"}, "ground_state": {"method": "r²SCAN", "program": "our DFT code", "energy_above_hull_meV_per_atom": 10, "magnetic_order": "none"}, "notes_on_the_results": {"notes": ["Aligned by the mean electrostatic potential, HSE06's valence-band top lies 0.33 eV below r²SCAN's, and its conduction-band bottom 0.07 eV above r²SCAN's, whose gap is 1.58 eV with the supercell's settings. Unless it is said below, a deep level stays put while those edges move, so its depth changes by that edge's shift.", "The defect is neutral at every Fermi level, with no level in the gap.", "At a charge of 0, it has 4 P at 2.21 Å, where Zn had 4 P at 2.34 Å.", "These energies put the crystal 10 meV per atom above its competing phases of other formulas, which is within the functional's error, so it is taken as level with them, which narrows the chemical potentials' range or fixes them."]}, "run_times": {"this_property": ["Our DFT code, r²SCAN single point (8 atoms, 75 k-points): 6 s on 4 vCPUs (AMD EPYC).", "Our DFT code, HSE06 single point with band energies (8 atoms, 75 k-points, bands at 4 k-points): 61 s on 16 vCPUs (AMD EPYC).", "Our DFT code, r²SCAN single point with band energies (8 atoms, 128 k-points, bands at 4 k-points): 9 s on 4 vCPUs (AMD EPYC).", "Our DFT code, r²SCAN DFPT Γ-point phonons, permittivity and Born charges with their ground state (8 atoms, 5×5×5 k-mesh, further k-points of its own for the field's response): 15 s on 16 vCPUs (AMD EPYC).", "pydefect, finite-size charge corrections, 11 runs: 2 to 3 s each on 4 vCPUs (AMD EPYC), summing to 29 s.", "Its runs, timed or not, include those on the perfect crystal, and any on an element, but not those behind its hull of competing phases."]}}